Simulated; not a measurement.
{"subject": "A step of wet etching: the Ti–O bond of Ti(OH)F₂–OTi(OH)₃, attacked in water by F⁻, with 3 further water molecules", "context": "The cluster is a free molecule that stands for one site of TiO₂, with no lattice to hold it. A metal starts with at most four neighbours here, fewer than it has in many solids, and so may react far more easily than its film. Its levels include its uptake of water, which is taken to be fast, so they aren't like for like with a nonmetal's. It can take up only the case's own few waters, which it shares with any second metal, so it may still have too few. The etchant is met in ammonium fluoride and buffered HF. Clusters and etchants are crossed systematically, so this needn't be a workable etch, and one step's rate isn't a film's etch rate.", "cluster_smiles": "[OH][Ti]([OH])([OH])[O:2][Ti:1]([OH])([F])[F]", "etchant_smiles": "[F-:3]", "numbered_atoms": "1 is the centre, 2 leaves it, and 3 or an atom like it attacks. Protons on N, O, S and halogens are free to move, so the names are of the starting forms.", "total_charge": -1, "method": {"search": "A learned potential (OrbMol-v2), with a correction for the solvent that we fitted to DFT, searched at random for the complexes, intermediates and saddles, with protons passing directly or by way of the other molecules. It kept only paths on which the named etchant breaks the named bond, though a water may bind the centre too, and which leave the cluster's other bonds whole. So an attack by another of the molecules, on another bond or on a capping group may be faster. It also left out structures with a further bridge to a metal, which can be much lower. Most of that search ran on a quicker network that we taught to copy the potential, which then refined the lowest. A second search tried more of the waters on each metal, and other ways of sharing them and their protons, at the minima and saddles of the likelier paths, and a third did so again at those that then seemed to decide the barrier. DFT converged those that seemed clearly lower, and ωB97M-V chose among them. B3LYP-D4 binds each of a metal's ligands about 10 kJ/mol more weakly than ωB97M-V. That, and its liking for H₃O⁺, were then allowed for in choosing those forms, the paths and the side wells. All structures are closed shells, so no path by way of radicals, or of the solid's own electrons and holes, was searched.", "structures_and_vibrations": "B3LYP-D4 in PySCF, in a C-PCM continuum of water with SMD's radii (but at least 2 Å for metals), then converged the lowest candidates, followed each saddle downhill to both its ends by relaxations in short steps, and gave the vibrations, by differences of its forces. Its basis is def2-SVP on H to F, and def2-TZVP on heavier atoms without the main groups' f functions, with diffuse functions on N, chalcogens and halogens. Every structure, vibration and energy here is from DFT or beyond. ", "energies": "Final energies are single points by PySCF, in the def2-TZVPD basis with density fitting, in SMD's continuum of water at 25 °C, with SMD18's radii for Br and I and at least 2 Å for each metal. Elements past Kr have def2's scalar-relativistic core potentials, and there is no other relativity, no spin–orbit coupling and no counterpoise correction. The second continuum is C-PCM, with 1.2 times the van der Waals radii (1.32 Å for H, and at least 2.4 Å for metals) and no surface tensions. The values in a vacuum are on the same structures. There most ions with two or more negative charges don't bind their last electrons, which only the basis holds in. CCSD(T) is a composite estimate of its basis limit in a vacuum, with ωB97M-V's solvation energy added: Hartree–Fock in quadruple zeta, MP2's correlation extrapolated from triple and quadruple zeta (both by PySCF), and Psi4's DLPNO-CCSD(T) less its local MP2 in triple zeta, with its normal cut-offs, but for a tight one on pairs and looser ones on triples. The bases are jun-cc-pV(n+d)Z for H, B to F and Al to Cl, cc-pwCVnZ for the d block, and aug-cc-pwCVnZ less its highest diffuse shell for the heavier p block, with core potentials from Cu on. The d block's outer cores and the heavier p block's d shells are correlated, and other cores are frozen. On 14 small reactions of ours, the local approximation was 0.014 eV (0.6% of their mean size) from canonical CCSD(T) on average, and at most 0.04 eV (3%), and bound every complex a little too weakly.", "charges_and_bond_orders": "Charges, Wiberg's bond orders (both in intrinsic atomic orbitals) and frontier levels are ωB97M-V's in SMD. Atoms are numbered by their lines in that point's own structure, and angles are in degrees.", "free_energies": "A free energy adds to each method's energy the zero-point and thermal terms of a rigid rotor and harmonic oscillator, with Grimme's free-rotor entropy for soft modes, at 1 mol/L. Each state is the lowest arrangement that was found for it, with no symmetry number or entropy of conformers, so values are for one bond. Changes of conformer and of hydrogen bonds, the moves of protons away from an intermediate's centre or within the reactants' and products' complexes, and a metal's uptake of water are all taken to be fast.", "barriers_and_rates": "The barrier is the largest rise in free energy along the path, from the separate reactants, their complex, or any intermediate that is reached before that rise's top. B3LYP-D4, with estimated thermal terms, judges which minima off the path are so reached. But where such a minimum seemed deep enough to raise the barrier, and its way in lay within about 30 kJ/mol of that top, ωB97M-V at 25 °C settles it for all methods. Every method's barrier is along the path that is lowest by ωB97M-V, which needn't be its own lowest. Rates are Eyring's, with no tunnelling or recrossing. The continuum is that of pure water at 25 °C at every temperature, which is a rough stand-in for a hot or concentrated bath, and its own entropy is counted in the energy. Bringing molecules together costs a gas's entropy here, so a barrier from the separate reactants probably grows too fast with temperature, by roughly 15 kJ/mol in 100 K, and these rates give no reliable activation energy."}, "known_errors": "These calculations missed their check against measurements, in every method. On 31 measured rates of molecules in water, ωB97M-V's barriers are 13 kJ/mol (17%) off on average, which is over a hundredfold in rate. It orders 49 of 53 clearly different pairs of molecules' rates rightly, but its differences are about as far off as the measured ones are large. Against 19 etch rates of Si, Ge and their compounds, each taken as one site's barrier, it's 27 kJ/mol (30%) off, and orders only 16 of 21 clear pairs rightly, so it doesn't predict selectivities. Its 22 activation energies are 30 kJ/mol (51%) too low on average. No molecule tested an oxidation, fluoride's attack on Si, or any bond of Si or Ge but Si–O, and nothing tested HfO₂, ZrO₂, a low-k film or any III–V compound but AlN. For metals, ωB97M-V's barriers are 15 kJ/mol (29%) too low on average for eight exchanges on dissolved Al and Ga. Against nine etch rates of metals' oxides they are 44 (54%) too low, and order only 8 of 14 clear pairs rightly. In our own tests, three new searches in place of the one, with an earlier and less thorough way of following them up, moved 102 barriers by 4 kJ/mol (6%) on average, 13 of them by over 10, and by at most 26. Converging and vibrating the structures again in a triple-zeta basis on every atom moved 21 smaller cases' barriers by 1.2 kJ/mol (1.4%) on average, and by at most 4. The forces leave out the grid's response. Adding it, on a finer grid, moved 34 structures' free energies by 0.3 kJ/mol on average (0.4% of a typical barrier), and by at most 3.", "separate_reactants": {"about": "The zero of every level is the cluster alone at 1 mol/L, and the etchant together with its waters at 1 mol/L, each in the continuum. Its metal has taken up no more water there, so the other levels include any that it then binds.", "cluster": {"centre": "Ti6", "centre's_charge": 1.63, "centre's_neighbours": [{"atoms": "Ti6–O5", "group": "O(Ti), which leaves", "length_ang": 1.766, "bond_order": 1.11, "charge": -0.73, "hydrogen_bonds_accepted": 0}, {"atoms": "Ti6–O7", "group": "OH", "length_ang": 1.796, "bond_order": 1.04, "charge": -0.77, "hydrogen_bonds_accepted": 0, "angle_from_the_leaving_atom": 105}, {"atoms": "Ti6–F8", "group": "F", "length_ang": 1.804, "bond_order": 0.77, "charge": -0.52, "hydrogen_bonds_accepted": 0, "angle_from_the_leaving_atom": 111}, {"atoms": "Ti6–F9", "group": "F", "length_ang": 1.804, "bond_order": 0.77, "charge": -0.52, "hydrogen_bonds_accepted": 0, "angle_from_the_leaving_atom": 110}], "highest_filled_eV": -11.644, "lowest_empty_eV": 0.278}, "etchant_with_its_waters": {"molecules": "F⁻ + 3 H₂O", "highest_filled_eV": -11.043, "imaginary_modes_counted_as_real_per_cm": ["44i"]}}, "mechanism": "binding first: the metal takes a new group, beside its waters or in place of one, and the bond breaks afterwards", "lowest_path_found": [{"point": "the reactants' complex", "molecules": "Ti₂H₈O₇F₂ + F⁻ + H₂O", "free_energy_at_25_C_kJ_per_mol": {"ωB97M-V": -22.4, "PBE0-D3(BJ)": -16.2, "r²SCAN-D4": -33.0, "LC-ωPBE-D3(BJ)": -11.5, "ωB97M-V in C-PCM": -44.8}, "energy_without_thermal_terms_by_ωB97M-V_kJ_per_mol": -107.9, "centre": "Ti6", "centre's_charge": 1.55, "centre's_neighbours": [{"atoms": "Ti6–O5", "group": "O(Ti), which leaves", "length_ang": 1.846, "bond_order": 0.87, "charge": -0.74, "hydrogen_bonds_accepted": 0}, {"atoms": "Ti6–O7", "group": "OH₂", "length_ang": 2.16, "bond_order": 0.32, "charge": -0.73, "hydrogen_bonds_accepted": 0, "angle_from_the_leaving_atom": 86}, {"atoms": "Ti6–F8", "group": "F", "length_ang": 1.839, "bond_order": 0.72, "charge": -0.54, "hydrogen_bonds_accepted": 0, "angle_from_the_leaving_atom": 97}, {"atoms": "Ti6–F9", "group": "F", "length_ang": 1.88, "bond_order": 0.62, "charge": -0.59, "hydrogen_bonds_accepted": 0, "angle_from_the_leaving_atom": 163}, {"atoms": "Ti6–O11", "group": "OH₂", "length_ang": 2.197, "bond_order": 0.28, "charge": -0.75, "hydrogen_bonds_accepted": 0, "angle_from_the_leaving_atom": 87}, {"atoms": "Ti6–O13", "group": "OH", "length_ang": 1.839, "bond_order": 0.97, "charge": -0.78, "hydrogen_bonds_accepted": 0, "angle_from_the_leaving_atom": 97}]}, {"point": "saddle 1", "what": "Between the two ends of its descents, Ti6–F10 forms and H22 moves from F10 to O13.", "unstable_mode_per_cm": "51i", "that_mode_mostly_changes": ["Ti6–F10"], "free_energy_at_25_C_kJ_per_mol": {"ωB97M-V": 4.0, "PBE0-D3(BJ)": 12.9, "r²SCAN-D4": -0.9, "LC-ωPBE-D3(BJ)": 10.9, "ωB97M-V in C-PCM": -17.6}, "energy_without_thermal_terms_by_ωB97M-V_kJ_per_mol": -80.7, "centre": "Ti6", "centre's_charge": 1.46, "centre's_neighbours": [{"atoms": "Ti6–O5", "group": "O(Ti), which leaves", "length_ang": 1.951, "bond_order": 0.59, "charge": -0.75, "hydrogen_bonds_accepted": 0}, {"atoms": "Ti6–O7", "group": "O", "length_ang": 1.67, "bond_order": 1.72, "charge": -0.76, "hydrogen_bonds_accepted": 1, "angle_from_the_leaving_atom": 105}, {"atoms": "Ti6–F8", "group": "F", "length_ang": 1.881, "bond_order": 0.6, "charge": -0.61, "hydrogen_bonds_accepted": 0, "angle_from_the_leaving_atom": 146}, {"atoms": "Ti6–F9", "group": "F", "length_ang": 1.866, "bond_order": 0.65, "charge": -0.59, "hydrogen_bonds_accepted": 0, "angle_from_the_leaving_atom": 92}, {"atoms": "Ti6–F10", "group": "FH", "length_ang": 3.246, "bond_order": 0, "charge": -0.6, "hydrogen_bonds_accepted": 0, "angle_from_the_leaving_atom": 72}, {"atoms": "Ti6–O11", "group": "OH₂", "length_ang": 2.182, "bond_order": 0.29, "charge": -0.73, "hydrogen_bonds_accepted": 0, "angle_from_the_leaving_atom": 84}], "other_changing_bonds": [{"atoms": "F10–H22", "length_ang": 1.025, "bond_order": 0.53}, {"atoms": "O13–H22", "length_ang": 1.38, "bond_order": 0.28}]}, {"point": "intermediate 1", "what": "an intermediate with the bond whole, and a new group other than water on the metal", "molecules": "Ti₂H₆O₆F₃⁻ + 2 H₂O", "free_energy_at_25_C_kJ_per_mol": {"ωB97M-V": -45.7, "PBE0-D3(BJ)": -35.1, "r²SCAN-D4": -48.0, "LC-ωPBE-D3(BJ)": -37.8, "ωB97M-V in C-PCM": -67.3}, "energy_without_thermal_terms_by_ωB97M-V_kJ_per_mol": -132.3, "centre": "Ti6", "centre's_charge": 1.56, "centre's_neighbours": [{"atoms": "Ti6–O5", "group": "O(Ti), which leaves", "length_ang": 1.748, "bond_order": 1.26, "charge": -0.73, "hydrogen_bonds_accepted": 0}, {"atoms": "Ti6–O7", "group": "OH₂", "length_ang": 2.499, "bond_order": 0.15, "charge": -0.75, "hydrogen_bonds_accepted": 0, "angle_from_the_leaving_atom": 176}, {"atoms": "Ti6–F8", "group": "F", "length_ang": 1.844, "bond_order": 0.71, "charge": -0.55, "hydrogen_bonds_accepted": 0, "angle_from_the_leaving_atom": 101}, {"atoms": "Ti6–F9", "group": "F", "length_ang": 1.855, "bond_order": 0.67, "charge": -0.58, "hydrogen_bonds_accepted": 0, "angle_from_the_leaving_atom": 102}, {"atoms": "Ti6–F10", "group": "F", "length_ang": 1.855, "bond_order": 0.67, "charge": -0.58, "hydrogen_bonds_accepted": 0, "angle_from_the_leaving_atom": 102}, {"atoms": "Ti6–O11", "group": "OH₂", "length_ang": 2.135, "bond_order": 0.34, "charge": -0.75, "hydrogen_bonds_accepted": 0, "angle_from_the_leaving_atom": 94}], "imaginary_modes_counted_as_real_per_cm": ["47i"]}, {"point": "saddle 2", "what": "Between the two ends of its descents, H17 moves from O13 to O5.", "unstable_mode_per_cm": "774i", "that_mode_mostly_changes": ["O5–H17", "O13–H17"], "free_energy_at_25_C_kJ_per_mol": {"ωB97M-V": -4.5, "PBE0-D3(BJ)": -5.4, "r²SCAN-D4": -18.6, "LC-ωPBE-D3(BJ)": 0.0, "ωB97M-V in C-PCM": -14.2}, "energy_without_thermal_terms_by_ωB97M-V_kJ_per_mol": -82.4, "centre": "Ti6", "centre's_charge": 1.5, "centre's_neighbours": [{"atoms": "Ti6–O5", "group": "OH(Ti), which leaves", "length_ang": 2.087, "bond_order": 0.39, "charge": -0.79, "hydrogen_bonds_accepted": 0}, {"atoms": "Ti6–O7", "group": "O", "length_ang": 1.668, "bond_order": 1.72, "charge": -0.76, "hydrogen_bonds_accepted": 1, "angle_from_the_leaving_atom": 100}, {"atoms": "Ti6–F8", "group": "F", "length_ang": 1.88, "bond_order": 0.62, "charge": -0.61, "hydrogen_bonds_accepted": 0, "angle_from_the_leaving_atom": 156}, {"atoms": "Ti6–F9", "group": "F", "length_ang": 1.909, "bond_order": 0.55, "charge": -0.6, "hydrogen_bonds_accepted": 1, "angle_from_the_leaving_atom": 84}, {"atoms": "Ti6–F10", "group": "F", "length_ang": 1.903, "bond_order": 0.55, "charge": -0.6, "hydrogen_bonds_accepted": 1, "angle_from_the_leaving_atom": 85}], "other_changing_bonds": [{"atoms": "O5–H17", "length_ang": 1.207, "bond_order": 0.41}, {"atoms": "O13–H17", "length_ang": 1.215, "bond_order": 0.41}]}, {"point": "intermediate 2", "what": "an intermediate with the bond whole, and a new group other than water on the metal", "molecules": "Ti₂H₈O₇F₃⁻ + H₂O", "free_energy_at_25_C_kJ_per_mol": {"ωB97M-V": -42.4, "PBE0-D3(BJ)": -21.7, "r²SCAN-D4": -42.2, "LC-ωPBE-D3(BJ)": -29.6, "ωB97M-V in C-PCM": -57.9}, "energy_without_thermal_terms_by_ωB97M-V_kJ_per_mol": -136.3, "centre": "Ti6", "centre's_charge": 1.51, "centre's_neighbours": [{"atoms": "Ti6–O5", "group": "OH(Ti), which leaves", "length_ang": 2.042, "bond_order": 0.44, "charge": -0.82, "hydrogen_bonds_accepted": 0}, {"atoms": "Ti6–O7", "group": "O", "length_ang": 1.672, "bond_order": 1.69, "charge": -0.77, "hydrogen_bonds_accepted": 1, "angle_from_the_leaving_atom": 103}, {"atoms": "Ti6–F8", "group": "F", "length_ang": 1.872, "bond_order": 0.64, "charge": -0.6, "hydrogen_bonds_accepted": 0, "angle_from_the_leaving_atom": 149}, {"atoms": "Ti6–F9", "group": "F", "length_ang": 1.921, "bond_order": 0.52, "charge": -0.61, "hydrogen_bonds_accepted": 1, "angle_from_the_leaving_atom": 82}, {"atoms": "Ti6–F10", "group": "F", "length_ang": 1.913, "bond_order": 0.54, "charge": -0.61, "hydrogen_bonds_accepted": 1, "angle_from_the_leaving_atom": 84}]}, {"point": "held point 1", "what": "No lower saddle was found for this part, in which Ti6–O5 breaks. In its place this is the structure relaxed with O5–Ti6 held apart, from which DFT falls to the bonded side when it's let go.", "force_left_on_that_bond_eV_per_ang": 0.08, "free_energy_at_25_C_kJ_per_mol": {"ωB97M-V": -18.6, "PBE0-D3(BJ)": -4.4, "r²SCAN-D4": -18.6, "LC-ωPBE-D3(BJ)": -9.6, "ωB97M-V in C-PCM": -30.0}, "energy_without_thermal_terms_by_ωB97M-V_kJ_per_mol": -104.6, "centre": "Ti6", "centre's_charge": 1.48, "centre's_neighbours": [{"atoms": "Ti6–O5", "group": "OH(Ti), which leaves", "length_ang": 3.637, "bond_order": 0, "charge": -0.83, "hydrogen_bonds_accepted": 0}, {"atoms": "Ti6–O7", "group": "O", "length_ang": 1.653, "bond_order": 1.84, "charge": -0.75, "hydrogen_bonds_accepted": 0, "angle_from_the_leaving_atom": 173}, {"atoms": "Ti6–F8", "group": "F", "length_ang": 1.873, "bond_order": 0.63, "charge": -0.61, "hydrogen_bonds_accepted": 0, "angle_from_the_leaving_atom": 70}, {"atoms": "Ti6–F9", "group": "F", "length_ang": 1.909, "bond_order": 0.53, "charge": -0.59, "hydrogen_bonds_accepted": 1, "angle_from_the_leaving_atom": 67}, {"atoms": "Ti6–F10", "group": "F", "length_ang": 1.901, "bond_order": 0.55, "charge": -0.6, "hydrogen_bonds_accepted": 1, "angle_from_the_leaving_atom": 75}, {"atoms": "Ti6–O12", "group": "OH₂", "length_ang": 2.15, "bond_order": 0.31, "charge": -0.74, "hydrogen_bonds_accepted": 0, "angle_from_the_leaving_atom": 89}]}, {"point": "the products' complex", "molecules": "TiH₄O₃F₃⁻ + TiH₆O₅", "free_energy_at_25_C_kJ_per_mol": {"ωB97M-V": -24.2, "PBE0-D3(BJ)": -4.9, "r²SCAN-D4": -24.2, "LC-ωPBE-D3(BJ)": -10.9, "ωB97M-V in C-PCM": -41.5}, "energy_without_thermal_terms_by_ωB97M-V_kJ_per_mol": -109.8, "centre": "Ti6", "centre's_charge": 1.49, "centre's_neighbours": [{"atoms": "Ti6–O5", "group": "OH(Ti), which leaves", "length_ang": 5.967, "bond_order": 0, "charge": -0.81, "hydrogen_bonds_accepted": 0}, {"atoms": "Ti6–O7", "group": "O", "length_ang": 1.679, "bond_order": 1.68, "charge": -0.75, "hydrogen_bonds_accepted": 1}, {"atoms": "Ti6–F8", "group": "F", "length_ang": 1.881, "bond_order": 0.61, "charge": -0.61, "hydrogen_bonds_accepted": 0}, {"atoms": "Ti6–F9", "group": "F", "length_ang": 1.917, "bond_order": 0.52, "charge": -0.6, "hydrogen_bonds_accepted": 1}, {"atoms": "Ti6–F10", "group": "F", "length_ang": 1.869, "bond_order": 0.65, "charge": -0.6, "hydrogen_bonds_accepted": 0}, {"atoms": "Ti6–O11", "group": "OH₂", "length_ang": 2.483, "bond_order": 0.13, "charge": -0.76, "hydrogen_bonds_accepted": 0}, {"atoms": "Ti6–O13", "group": "OH₂", "length_ang": 2.18, "bond_order": 0.29, "charge": -0.74, "hydrogen_bonds_accepted": 0}]}], "barrier": {"at_25_C_kJ_per_mol": {"ωB97M-V": 41.2, "PBE0-D3(BJ)": 30.6, "r²SCAN-D4": 32.1, "LC-ωPBE-D3(BJ)": 37.7, "ωB97M-V in C-PCM": 53.1}, "range_over_the_methods_kJ_per_mol": 22.5, "that_range_as_percent_of_ωB97M-V's_barrier": 55, "by_ωB97M-V_it_runs": "from intermediate 1 to saddle 2", "its_parts_by_ωB97M-V_kJ_per_mol": {"energy_in_a_vacuum": 30.0, "the_continuum": 19.9, "zero_point_energy": -11.6, "thermal_enthalpy": -3.8, "minus_T_times_entropy": 6.7}, "the_same_rise_by_the_structures'_B3LYP-D4_kJ_per_mol": 32.4}, "rates": [{"celsius": 25, "barrier_by_ωB97M-V_kJ_per_mol": 41.2, "log10_of_the_rate_per_second_with_1_mol_per_L_of_etchant": {"ωB97M-V": 5.6, "PBE0-D3(BJ)": 7.4, "r²SCAN-D4": 7.2, "LC-ωPBE-D3(BJ)": 6.2, "ωB97M-V in C-PCM": 3.5}}, {"celsius": 80, "barrier_by_ωB97M-V_kJ_per_mol": 42.4, "log10_of_the_rate_per_second_with_1_mol_per_L_of_etchant": {"ωB97M-V": 6.6, "PBE0-D3(BJ)": 8.2, "r²SCAN-D4": 8.1, "LC-ωPBE-D3(BJ)": 7.1, "ωB97M-V in C-PCM": 4.8}}], "another_path": {"mechanism": "binding first: the metal takes a new group, beside its waters or in place of one, and the bond breaks afterwards", "points": ["the reactants' complex", "saddle 1", "intermediate 1", {"point": "held point 2", "what": "No lower saddle was found for this part, in which Ti6–O5 breaks. In its place this is the structure relaxed with O5–Ti6 held apart, from which DFT falls to the bonded side when it's let go.", "force_left_on_that_bond_eV_per_ang": 0.02, "free_energy_at_25_C_kJ_per_mol": {"ωB97M-V": -1.4, "PBE0-D3(BJ)": 23.3, "r²SCAN-D4": 6.4, "LC-ωPBE-D3(BJ)": 6.4, "ωB97M-V in C-PCM": -5.1}, "energy_without_thermal_terms_by_ωB97M-V_kJ_per_mol": -93.1, "centre": "Ti6", "centre's_charge": 1.48, "centre's_neighbours": [{"atoms": "Ti6–O5", "group": "O(Ti), which leaves", "length_ang": 3.639, "bond_order": 0, "charge": -0.72, "hydrogen_bonds_accepted": 0}, {"atoms": "Ti6–O7", "group": "O", "length_ang": 1.657, "bond_order": 1.82, "charge": -0.77, "hydrogen_bonds_accepted": 0, "angle_from_the_leaving_atom": 179}, {"atoms": "Ti6–F8", "group": "F", "length_ang": 1.875, "bond_order": 0.61, "charge": -0.62, "hydrogen_bonds_accepted": 0, "angle_from_the_leaving_atom": 71}, {"atoms": "Ti6–F9", "group": "F", "length_ang": 1.876, "bond_order": 0.62, "charge": -0.61, "hydrogen_bonds_accepted": 0, "angle_from_the_leaving_atom": 77}, {"atoms": "Ti6–F10", "group": "F", "length_ang": 1.925, "bond_order": 0.5, "charge": -0.6, "hydrogen_bonds_accepted": 1, "angle_from_the_leaving_atom": 72}, {"atoms": "Ti6–O12", "group": "OH₂", "length_ang": 2.144, "bond_order": 0.32, "charge": -0.75, "hydrogen_bonds_accepted": 0, "angle_from_the_leaving_atom": 80}]}, "the products' complex"], "barrier_at_25_C_kJ_per_mol": {"ωB97M-V": 44.2, "PBE0-D3(BJ)": 58.3, "r²SCAN-D4": 54.4, "LC-ωPBE-D3(BJ)": 44.2, "ωB97M-V in C-PCM": 62.2}}, "net_reaction": {"about": "That bond's reaction with the neutral reagent, between separate molecules in the continuum with no explicit water, each at 1 mol/L but for water, which is pure. Against eight measured equilibria, ωB97M-V's net reactions are 28 kJ/mol (109%) too favourable for the four in which HF replaces a borate's OH, and 6 (47%) off on average for the rest. Against the NBS tables (Wagman et al., J. Phys. Chem. Ref. Data 11, Suppl. 2, 1982), ωB97M-V in SMD hydrates a lone HF 14 kJ/mol (43%) too weakly, and a water 4 kJ/mol (16%) too strongly, which by itself makes the side with HF too high.", "smiles": "F + [OH][Ti]([OH])([OH])[O][Ti]([OH])([F])[F] >> [OH][Ti]([F])([F])[F] + [OH][Ti]([OH])([OH])[OH]", "free_energy_at_25_C_kJ_per_mol": {"ωB97M-V": -22.9, "PBE0-D3(BJ)": -19.0, "r²SCAN-D4": -23.1, "LC-ωPBE-D3(BJ)": -25.1, "CCSD(T)": -8.9, "ωB97M-V in C-PCM": -19.6}, "energy_without_thermal_terms_by_ωB97M-V_kJ_per_mol": -1.1}, "other_saddles_or_held_points": {"about": "These are the structures' own B3LYP-D4 energies, with no thermal terms, above the reactants' complex. None is on the paths above.", "list": [{"between": ["the reactants' complex", "intermediate 2"], "is_a_saddle": true, "energy_kJ_per_mol": 41.2, "changing_bonds_ang": ["Ti–F 2.68", "F–H 1.00", "O–H 1.45"]}]}, "starts_in_the_search": 9608, "series": ["M(OH)F₂–OM(OH)₃, in which what changes is the element M", "Ti(OH)F₂–OTi(OH)₃ with each etchant"], "structures_ang": {"the separate cluster": ["O -1.329 0.663 -0.876", "Ti 0.437 0.256 -1.045", "O 1.435 1.741 -1.261", "O 0.717 -0.913 -2.389", "O 0.864 -0.545 0.577", "Ti 0.050 -0.851 2.113", "O -1.628 -0.264 1.860", "F 0.044 -2.614 2.494", "F 0.844 0.078 3.441", "H -2.013 0.454 -1.534", "H 1.149 2.666 -1.187", "H 1.280 -0.780 -3.170", "H -1.849 0.110 0.977"], "the reactants' complex": ["O -0.833 2.550 0.773", "Ti -1.706 1.198 -0.156", "O -1.306 1.379 -1.899", "O -3.522 1.236 0.093", "O -1.018 -0.337 0.467", "Ti -0.023 -1.873 0.712", "O 1.578 -0.541 1.288", "F -1.212 -3.043 -0.060", "F 1.377 -3.128 0.719", "F 1.111 0.739 -2.336", "O 0.758 -1.549 -1.316", "O 1.777 1.737 0.002", "O -0.477 -2.165 2.470", "H -1.060 3.486 0.652", "H -0.357 1.151 -2.172", "H -4.123 1.773 -0.448", "H 2.452 -0.961 1.289", "H 1.679 0.338 0.798", "H 0.914 -0.633 -1.720", "H 1.569 1.433 -0.921", "H 0.959 2.187 0.302", "H 1.553 -2.071 -1.502", "H -0.090 -2.906 2.963"], "saddle 1": ["O 1.986 -0.302 1.422", "Ti 1.212 -0.666 -0.613", "O 2.528 -1.972 -0.693", "O 0.204 0.751 3.087", "O -0.372 -1.011 0.026", "Ti -2.114 -0.216 0.401", "O -2.173 -0.095 2.066", "F -3.539 0.804 -0.282", "F -2.989 -1.814 -0.005", "F -1.667 -0.207 -2.814", "O -1.098 1.670 -0.011", "O 1.480 1.215 -0.724", "O 0.636 -0.798 -2.458", "H -0.140 1.645 -0.287", "H 2.328 -2.920 -0.654", "H 1.328 0.117 2.052", "H 2.289 -1.115 1.855", "H 1.570 1.593 -1.613", "H -0.687 0.467 2.752", "H -1.560 2.245 -0.639", "H 0.198 1.718 3.027", "H -0.677 -0.448 -2.704", "H 1.256 -0.658 -3.190"], "intermediate 1": ["O 2.702 0.820 0.732", "Ti 2.079 0.689 -1.041", "O 2.144 -1.118 -1.575", "O 0.885 0.004 2.547", "O 0.250 1.263 -1.082", "Ti -1.401 1.119 -0.524", "O -3.708 0.776 0.373", "F -2.208 2.503 -1.437", "F -1.343 2.049 1.080", "F -2.076 -0.182 -1.662", "O -1.004 -0.556 0.738", "O 2.992 1.639 -2.058", "O 0.112 -2.593 -0.591", "H -0.334 -0.364 1.455", "H 2.605 -1.415 -2.373", "H 1.228 -0.791 2.984", "H 3.416 1.419 0.999", "H -3.999 -0.143 0.260", "H 1.616 0.305 1.943", "H -0.644 -1.347 0.243", "H -3.735 0.928 1.331", "H -0.447 -2.892 -1.325", "H 0.869 -2.112 -1.019"], "saddle 2": ["O 2.541 -0.344 -2.346", "Ti 0.845 -0.841 -1.859", "O -0.225 -0.788 -3.318", "O 0.886 -2.469 -0.995", "O 0.145 0.333 -0.679", "Ti -1.845 0.874 -0.352", "O -1.616 2.372 0.344", "F -3.712 0.656 -0.385", "F -1.904 1.057 -2.251", "F -1.779 -0.415 1.046", "O 0.013 2.460 2.515", "O 0.371 -1.914 1.751", "O 1.420 0.542 1.365", "H 3.297 -0.394 -1.738", "H -0.976 -0.160 -3.195", "H 0.636 -3.320 -1.390", "H 0.803 0.496 0.319", "H -0.496 2.199 3.298", "H -0.647 2.490 1.773", "H 0.616 -2.244 0.859", "H -0.488 -1.466 1.587", "H 1.177 -0.353 1.728", "H 0.938 1.229 1.919"], "intermediate 2": ["O -2.296 -1.181 1.523", "Ti -1.553 -0.458 -0.003", "O -3.097 0.361 -0.616", "O -1.411 -1.909 -1.103", "O 0.375 -0.818 0.581", "Ti 2.063 -1.243 -0.484", "O 1.891 -0.310 -1.861", "F 3.695 -2.154 -0.595", "F 2.861 -0.048 0.792", "F 1.131 -2.854 -0.923", "O 1.426 2.228 1.024", "O -0.568 0.722 -1.663", "O -1.110 1.408 1.063", "H -2.058 -2.076 1.810", "H 0.366 0.407 -1.821", "H -3.114 1.070 -1.275", "H 1.703 2.688 1.831", "H 2.001 1.429 0.970", "H 0.597 -0.427 1.440", "H -0.494 1.669 -1.470", "H -0.562 -2.407 -1.100", "H -1.678 2.155 0.820", "H -0.168 1.748 1.060"], "held point 1": ["O 0.870 2.845 -2.031", "Ti 0.521 1.231 -1.233", "O 0.433 2.359 0.705", "O -1.303 0.907 -0.783", "O 1.868 0.399 -0.269", "Ti -0.145 -1.206 2.301", "O -0.898 -1.923 3.586", "F 1.663 -1.645 2.517", "F 0.234 0.622 2.700", "F -0.273 -2.358 0.795", "O -0.039 -2.416 -1.908", "O -1.892 -0.290 1.444", "O 0.530 0.132 -2.673", "H -0.303 2.987 0.771", "H 0.351 1.760 1.488", "H 2.238 -0.419 -0.635", "H 1.357 3.563 -1.597", "H -0.103 -2.389 -0.927", "H 0.657 -3.063 -2.096", "H -1.692 0.199 0.579", "H -2.605 -0.914 1.238", "H 0.343 -0.831 -2.503", "H -1.813 0.451 -1.470"], "the products' complex": ["O -1.894 0.210 0.744", "Ti -2.054 -0.480 -1.011", "O -3.172 -1.916 -1.436", "O -0.644 -0.197 -2.114", "O -3.181 0.841 -1.641", "Ti 2.237 -0.091 0.679", "O 1.497 -1.597 0.651", "F 2.878 0.033 2.443", "F 1.558 0.670 -0.944", "F 3.913 -0.460 -0.063", "O 3.096 2.237 0.760", "O -0.959 -2.130 -0.033", "O 0.530 0.955 1.539", "H -2.427 0.999 0.926", "H -0.377 0.650 1.237", "H 0.212 0.119 -1.725", "H 0.518 0.910 2.508", "H 3.919 2.307 1.269", "H 3.314 2.593 -0.115", "H -0.005 -1.933 0.237", "H -0.919 -2.928 -0.583", "H -4.097 0.935 -1.334", "H -3.942 -1.728 -1.994"], "held point 2": ["O 1.421 -0.440 -0.637", "Ti 0.356 1.157 -0.393", "O -0.560 2.887 0.665", "O 1.458 2.447 -1.227", "O -0.888 0.865 -1.448", "Ti -1.766 -2.650 -1.106", "O -2.132 -4.256 -0.930", "F -0.846 -2.408 -2.722", "F -3.322 -1.879 -1.816", "F -2.132 -1.790 0.577", "O 1.863 1.491 1.562", "O 0.232 -2.686 -0.330", "O -0.674 0.243 1.312", "H -0.959 2.678 1.525", "H 0.028 3.644 0.816", "H 1.198 2.775 -2.100", "H 2.305 -0.443 -0.240", "H 2.777 1.214 1.389", "H 1.932 2.425 1.815", "H 0.284 -2.905 0.613", "H 0.737 -1.801 -0.442", "H -1.224 -0.551 1.079", "H -0.088 -0.019 2.039"]}, "run_times": ["search by a learned potential (OrbMol-v2) plus a model of solvation, 7 runs (10 to 23 atoms): 97 to 1,515 s each on 16 vCPUs (AMD EPYC, Intel Xeon).", "convergence of saddles, with the descents to their ends, by B3LYP-D4 in C-PCM water, in PySCF, 15 runs (23 atoms): 363 to 2,330 s each on 8 vCPUs (AMD EPYC, Intel Xeon).", "relaxation of the lowest candidates by B3LYP-D4 in C-PCM water, in PySCF, 11 runs (13 to 23 atoms): 198 to 724 s each on 8 vCPUs (AMD EPYC, Intel Xeon).", "vibrations by B3LYP-D4 in C-PCM water, in PySCF, 12 runs (13 to 23 atoms): 248 to 1,534 s each on 16 vCPUs (AMD EPYC, Intel Xeon).", "def2-TZVPD single points in PySCF, in four functionals in SMD water, and in ωB97M-V also in C-PCM and a vacuum, 23 runs (23 atoms): 551 to 1,451 s each on 8 vCPUs (AMD EPYC, Intel Xeon).", "relaxation of the lowest candidates by B3LYP-D4 in C-PCM water, in PySCF, 4 runs (2 to 10 atoms): 12 to 163 s each on 4 vCPUs (AMD EPYC, Intel Xeon).", "vibrations by B3LYP-D4 in C-PCM water, in PySCF, 4 runs (2 to 10 atoms): 7 to 149 s each on 4 vCPUs (AMD EPYC, Intel Xeon).", "search by a learned potential (OrbMol-v2) plus a model of solvation, 3 runs (2 to 9 atoms): 11 to 205 s each on 4 vCPUs (AMD EPYC, Intel Xeon).", "def2-TZVPD single points in PySCF, in four functionals in SMD water, and in ωB97M-V also in C-PCM and a vacuum, 5 runs (2 to 13 atoms): 11 to 519 s each on 4 vCPUs (AMD EPYC, Intel Xeon)."]}